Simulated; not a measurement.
{"title": "H• breaking the last Ge–Si back bond of (*Si)GeHCl₂, from the Ge side, on Si(111), with one H on each top Si atom", "sort": "a radical's attack on the last back bond", "process": "chemical etching, by neutral molecules or atoms in a vacuum, with no ions, light or solvent", "equation": "(*Si)GeHCl₂ + H(g) → *Si• + GeH₂Cl₂(g)", "notation": "A star marks an atom that is bound to the rest of the solid, a dot a dangling bond, and (g) one molecule or atom in the gas.", "surface": "Si(111), with one H on each top Si atom. In place of one H, a further Ge atom with H, Cl and Cl was bound to the surface.", "molecules": ["H, hydrogen atom"], "series": [{"series": "A radical breaks one of a surface atom's bonds (the etchant: H; the surface: Si(111), with one H on each top Si atom; the site: 1; the bond: to *Si (a back bond); the atom's bonds to the solid: 1; the atom that the radical attacks: the reacting one; the added atom: Ge)", "what_changes": "the atom's end groups", "here": "HCl₂"}], "method": {"slab": "The slab was cut from the bulk crystal, with 3 bilayers and an H-capped back. The lowest bilayer and its H are held. For this record DFT relaxed all but the 27 held atoms of the slab's 75 (GeSi₅₄H₁₈Cl₂), in a periodic cell of 11.53 by 11.53 Å at 120° (1.15 nm²) that is 27.5 Å high. The cell's sides and the held atoms' places were set beforehand, with our DFT code, another plane-wave PAW code.", "dft": "Plane-wave PAW DFT in VASP 6.6.1, with a cutoff of 500 eV, a 2×2 mesh of k-points shifted from Γ by 0.5 and 0.5 of a step, Gaussian smearing of 0.01 eV and a dipole correction. Each gas is one molecule in a box, at the same cutoff. The PAW datasets are VASP's Cl_h, Ge_d, H_GW and Si, whose projectors are applied in real space on slabs. Structures were converged on r²SCAN+rVV10's own forces, to 0.03 eV/Å unless a doubt says otherwise, by our optimiser, in which a learned potential only chooses the next point. Each energy is then a single point from a fresh start, with its total moment held at a whole number. Where a closed shell on a slab had orbitals that polarise easily, or a narrow gap, a start with opposed moments was tried too, and a triplet if that won, if the gap was narrow or, in r²SCAN+rVV10, if one atom had filled and empty levels close together. A molecule with a small gap was tried at other total moments. Other methods began from r²SCAN+rVV10's moments, and on a slab kept an open shell's total. The lowest state is given, and that search can miss a lower one. The values in HSE06-D3(BJ), rev-vdW-DF2 and RPBE are such single points on r²SCAN+rVV10's structures, and not those methods' own minima or saddles. RPBE has no dispersion term, so can put a state that dispersion binds, as it does a large adsorbed molecule, far too high. Short launches in RPBE start each run, seed its spins, and print the charges of r²SCAN+rVV10's orbitals, which they then hold still. Their energies and forces, of which VASP can warn, aren't used. HSE06's exact exchange is on VASP's coarser grid (PRECFOCK = Fast), which by an estimate puts about 1% of such cases off by 0.02 to 0.05 eV, or over 10% of a small value.", "search": "Paths were searched with the potential PET-MAD (PET-MAD-S 1.6, learned from r²SCAN without spin), with D3(BJ) added. From 1 choice of reacting atoms it relaxed 80 poses with the bonds half made, tried to climb from 1 of them to saddles, and drove the bonds from 26 other starts, and found 0 paths. One of the lowest paths was then tried in DFT. A path, or another reaction altogether, may exist. Beside those counts, a second search from 21 new starts, with another learned potential, offered DFT one further path. Paths that begin after some other reaction were refused. The lowest product was also sought by a second search, from new starts. In a further try DFT led the etchant to the bond along 5 open lines, which PET-MAD had helped to choose. On a line, one of the etchant's atoms was held near points 0.2 Å apart while the rest relaxed roughly, and was then let go. Saddles were sought freely from the humps of any line that ended as asked. Of 5 starts, 2 gave the step's new bonds with no other change, and 3 took the etchant to another atom or bond. That gave no whole path that could be used.", "zero_point_terms": "They are harmonic, from the vibrations of 9 atoms at and around the reacting bonds, with all the others held. DFT's are from central differences of 0.03 Å, which soften the turning of an X–H, so that a free H₂'s or HF's reads up to about 200i cm⁻¹. "}, "known_errors": ["For five abstractions of H from silanes and germane by H or Br atoms in the gas, whose measured activation energies are 0.03 to 0.22 eV, r²SCAN+rVV10 and HSE06-D3(BJ) gave no barrier, and CCSD(T) on r²SCAN+rVV10's paths was 67% too low, so all missed our mark. The highest step of one atom's removal didn't predict the measured activation energies of eight whole etches of Si and SiO₂, and missed our mark. Three of those, all by halogens or their atoms, had a stage for which no path to a stable product was found, and the other five were off by 0.8 eV on average (about 80%). These checks, and any counts of repeated searches, are from calculations in our DFT code, another code. The quickest 26 of 28 steps that were searched afresh in both codes had the same sort of outcome, though in one a search found only a part of the path. Their r²SCAN+rVV10 barriers and other energies differed by a mean 0.018 eV (under 2%), and by at most 0.05 eV but for two reaction energies (0.13 and 0.28 eV), whose searches probably found different products. The other 2 weren't compared.", "In a random 44 steps with a whole barrier, a harder search from another seed moved that by a mean 0.04 eV (3%), and lowered no highest saddle by over 0.05 eV, but in two it found only a barrier 0.3 or 0.5 eV (5 or 48%) higher. Of eight with a partial or stray path, it lowered one by 1.05 eV (75% of those barriers' mean). Of 11 with no barrier, it gave a saddle in one. ", "Energies are electronic ones, extrapolated to no smearing, with no zero-point, thermal or entropy terms and no spin–orbit coupling. They hold for this slab and coverage, and the slab's size wasn't varied for this case.", "So the lack of a path doesn't show that this step is hard."], "doubts": ["Semilocal DFT spreads an unpaired electron too widely, which usually lowers a radical's barriers, and can remove them."], "reacting_bonds": {"mechanism_searched": "The radical binds to the reacting Ge atom, and the bond parts. An attack on the bond's other atom is another step.", "where_the_product's_search_began": "directly", "bonds_to_form": ["Ge72–H76"], "bonds_to_break": ["Ge72–Si46"]}, "outcome": "No path for this step was found, so the barrier is unknown. The search ended thus: “It reacted in another way first.” The product is the lowest that a separate search with the potential found, relaxed by DFT. One line along which DFT led the etchant did end with the step's bonds made and parted, though it gave no saddle that leads there. In r²SCAN+rVV10 its rough points rose by up to 0.08 eV, and its top lay at +0.02 eV from the reactants apart. So from that line's start the barrier is probably no higher than that rise.", "values": [{"quantity": "barrier", "definition": "No path was found.", "eV": null}, {"quantity": "adsorption energy", "definition": "The energy of the adsorbed complex less that of the reactants apart. It's negative where the gas binds, before it reacts. Only places near the reacting sites were searched.", "eV": {"r²SCAN+rVV10": -0.05, "HSE06-D3(BJ)": -0.02, "rev-vdW-DF2": -0.05, "RPBE": 0.05}, "agreement": "The slab's 3 methods with dispersion agree on the sign, and span 0.03 eV. RPBE, without dispersion, has the opposite sign to r²SCAN+rVV10.", "zero_point_term_to_add_eV": {"r²SCAN+rVV10": 0.02}}, {"quantity": "reaction energy", "definition": "The energy of the products apart less that of the reactants apart. It's negative where the step releases energy.", "eV": {"r²SCAN+rVV10": -0.66, "HSE06-D3(BJ)": -0.44, "rev-vdW-DF2": -0.69, "RPBE": -1.25}, "agreement": "The slab's 3 methods with dispersion agree on the sign, and span 0.25 eV, or 38% of r²SCAN+rVV10's value. RPBE, without dispersion, has the same sign as r²SCAN+rVV10.", "zero_point_term_to_add_eV": {"r²SCAN+rVV10": 0.19}}], "states": {"about": "All of these are r²SCAN+rVV10's, unless a key names another method. An atom's number is its place in the cell, and a bonded neighbour is any atom within about 1.3 times the sum of the covalent radii, which at a saddle can be a mere contact. Energies count from the surface before the step, with any arriving gas far away. Stiff vibrations are the harmonic ones above 1300 cm⁻¹, of the atoms around the reacting bonds alone. An atom's moment is that within its Voronoi cell. A slab's gap and edges are those of the whole thin slab at its k-points, surface states and underside included, so they aren't the material's own. Those points omit Γ, so they can overstate even the slab's gap, and serve only to compare states. Where a molecule has no bound empty level, its LUMO is a state of its box. The dipole is the whole cell's, and is positive where its positive end is on top. Bader's charges are left out where their basins were doubtful, and on a slab with covalent bonds between like atoms, where their signs can mislead. Hirshfeld's are on another scale, and are usually several times smaller. ", "in_order": [{"state": "the surface before the step", "is": "a minimum", "lengths_Å": {"Ge72–Si46": 2.39}, "stiff_vibrations_per_cm": [2112], "bonded_neighbours_Å": {"Si46": "Si37 2.35, Si45 2.35, Si43 2.35, Ge72 2.39", "Ge72": "H73 1.53, Cl75 2.16, Cl74 2.16, Si46 2.39"}, "hirshfeld_charges_e": {"Si46": 0.01, "Ge72": 0.28}, "gap_eV": {"r²SCAN+rVV10": 1.43, "HSE06-D3(BJ)": 1.85}, "band_edges_from_the_vacuum_eV": {"r²SCAN+rVV10": {"highest_filled": -5.54, "lowest_empty": -4.11}, "HSE06-D3(BJ)": {"highest_filled": -5.78, "lowest_empty": -3.93}}, "dipole_e_Å": -0.31}, {"state": "the arriving gas", "is": "an atom of H", "bonded_neighbours_Å": {"H76": "none"}, "hirshfeld_charges_e": {"H76": 0.0}, "moments_muB": {"molecule": 1.0, "H76": 1.0}}, {"state": "the adsorbed complex", "is": "a minimum off the path, the lowest that was found with the gas whole, which may lie at another site", "energy_eV": -0.05, "lengths_Å": {"H76–Ge72": 3.16, "H76–Cl74": 3.21}, "stiff_vibrations_per_cm": [2110], "bonded_neighbours_Å": {"Ge72": "H73 1.53, Cl75 2.17, Cl74 2.17, Si46 2.38", "Cl74": "Ge72 2.17", "H76": "none"}, "hirshfeld_charges_e": {"Ge72": 0.27, "Cl74": -0.12, "H76": 0.01}, "moments_muB": {"cell": 1.0, "H76": 0.96}, "gap_eV": {"r²SCAN+rVV10": 1.43, "HSE06-D3(BJ)": 1.85}, "dipole_e_Å": -0.31}, {"state": "the surface after the step", "is": "a minimum", "bonded_neighbours_Å": {"Si46": "Si45 2.33, Si43 2.33, Si37 2.33"}, "hirshfeld_charges_e": {"Si46": 0.02}, "moments_muB": {"cell": 1.0, "Si46": 0.67}, "gap_eV": {"r²SCAN+rVV10": 1.12, "HSE06-D3(BJ)": 1.51}, "band_edges_from_the_vacuum_eV": {"r²SCAN+rVV10": {"highest_filled": -5.06, "lowest_empty": -3.94}, "HSE06-D3(BJ)": {"highest_filled": -5.3, "lowest_empty": -3.78}}, "dipole_e_Å": 0.0}, {"state": "the leaving gas", "is": "a molecule of GeH₂Cl₂", "lengths_Å": {"Ge72–H76": 1.52}, "stiff_vibrations_per_cm": [2172, 2193], "bonded_neighbours_Å": {"Ge72": "H73 1.52, H76 1.52, Cl74 2.14, Cl75 2.14", "H76": "Ge72 1.52"}, "hirshfeld_charges_e": {"Ge72": 0.38, "H76": -0.04}, "homo_lumo_gap_eV": {"r²SCAN+rVV10": 6.34, "HSE06-D3(BJ)": 7.19}}]}, "structures": {"about": "Positions in Å of the reacting groups and the atoms that hold them, with the vacuum along +z. The minima and saddles are r²SCAN+rVV10's. The slab is periodic in its plane, so two bonded atoms may be printed a cell apart.", "the surface before the step": "Si37 5.78 5.56 13.79; Si43 1.91 5.56 13.77; Si45 3.85 2.20 13.77; Si46 3.84 4.44 14.49; Ge72 3.70 4.35 16.87; H73 2.49 3.65 17.50; Cl74 5.43 3.37 17.72; Cl75 3.71 6.34 17.72", "the surface after the step": "Si37 5.77 5.55 13.77; Si43 1.92 5.55 13.77; Si45 3.85 2.21 13.77; Si46 3.84 4.44 14.44"}, "run_times": ["relaxations with the learned potential PET-MAD and D3(BJ) (75 atoms): 39 s on 8 vCPUs (AMD EPYC).", "r²SCAN+rVV10 relaxation in VASP, with the learned potential PET-MAD choosing the steps, 3 runs (75 atoms): 458 to 900 s each on 16 vCPUs (AMD EPYC).", "r²SCAN+rVV10 single point in VASP, after a rough start in RPBE, 9 runs (71 to 76 atoms): 255 to 726 s each on 32 vCPUs (AMD EPYC, Intel Xeon).", "search for the step's paths with the learned potential PET-MAD and D3(BJ), 2 runs (76 atoms): 538 to 3,153 s each on 16 vCPUs (AMD EPYC).", "starts for a second search with the learned potential PET-MAD and D3(BJ), 2 runs (76 atoms): 101 to 160 s each on 8 vCPUs (AMD EPYC).", "searches for saddles and their ends with a learned potential, and not DFT, 2 runs (76 atoms): 13 to 66 s each on one shared H100.", "single points on a second search's paths with the learned potential PET-MAD and D3(BJ), 2 runs (76 atoms): 46 to 53 s each on 4 vCPUs (AMD EPYC).", "r²SCAN+rVV10 relaxation in VASP, with the learned potential PET-MAD choosing the steps, 6 runs (71 to 76 atoms): 316 to 2,140 s each on 32 vCPUs (AMD EPYC).", "r²SCAN+rVV10 relaxation of a molecule in VASP, with the learned potential PET-MAD choosing the steps, 3 runs (1 to 5 atoms): 103 to 578 s each on 8 vCPUs (AMD EPYC).", "r²SCAN+rVV10 single point of a molecule in VASP, after a rough start in RPBE, 3 runs (1 to 5 atoms): 146 to 223 s each on 8 vCPUs (AMD EPYC).", "r²SCAN+rVV10 search for saddles and their ends in VASP, with the learned potential PET-MAD choosing the steps, 2 runs (76 atoms): 7,941 to 12,017 s each on 32 vCPUs (AMD EPYC, Intel Xeon).", "search for the lowest product with the learned potential PET-MAD and D3(BJ), 2 runs (76 atoms): 74 to 209 s each on 16 vCPUs (AMD EPYC).", "first guesses at the step's saddles with the learned potential PET-MAD and D3(BJ) (76 atoms): 127 s on 16 vCPUs (AMD EPYC).", "relaxations with a learned potential, and not DFT (71 atoms): 5 s on one shared H100.", "checks of the proposed structures with the learned potential PET-MAD and D3(BJ) (76 atoms): 29 s on 8 vCPUs (AMD EPYC).", "rev-vdW-DF2 single point of a molecule in VASP, after a rough start in RPBE, 2 runs (1 to 5 atoms): 52 to 72 s each on 8 vCPUs (AMD EPYC).", "RPBE single point of a molecule in VASP, after a rough start in RPBE, 2 runs (1 to 5 atoms): 32 to 38 s each on 8 vCPUs (AMD EPYC, Intel Xeon).", "HSE06-D3(BJ) single point of a molecule in VASP, after a rough start in RPBE, 2 runs (1 to 5 atoms): 34 to 55 s each on 8 vCPUs (AMD EPYC).", "rev-vdW-DF2 single point in VASP, after a rough start in RPBE, 2 runs (71 to 75 atoms): 423 to 436 s each on 16 vCPUs (AMD EPYC, Intel Xeon).", "RPBE single point in VASP, after a rough start in RPBE, 2 runs (71 to 75 atoms): 165 to 358 s each on 16 vCPUs (AMD EPYC).", "HSE06-D3(BJ) single point in VASP, after a rough start in RPBE, 5 runs (71 to 76 atoms): 1,254 to 1,655 s each on 32 vCPUs (AMD EPYC, Intel Xeon).", "r²SCAN+rVV10 force constants by finite differences in VASP, 6 runs (71 to 76 atoms): 2,614 to 9,924 s each on 32 vCPUs (AMD EPYC, Intel Xeon).", "r²SCAN+rVV10 force constants by finite differences in VASP, 2 runs (1 to 5 atoms): 307 to 1,324 s each on 8 vCPUs (AMD EPYC).", "rev-vdW-DF2 single point in VASP, after a rough start in RPBE, 3 runs (76 atoms): 334 to 445 s each on 32 vCPUs (AMD EPYC).", "RPBE single point in VASP, after a rough start in RPBE, 3 runs (76 atoms): 212 to 257 s each on 32 vCPUs (AMD EPYC).", "search for open lines to the bond with the learned potential PET-MAD and D3(BJ) (76 atoms): 162 s on 16 vCPUs (Intel Xeon).", "r²SCAN+rVV10 search for a direct attack in VASP, with the learned potential PET-MAD choosing the steps, 5 runs (76 atoms): 2,055 to 18,481 s each on 32 vCPUs (AMD EPYC, Intel Xeon)."]}